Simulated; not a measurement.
{"formula": "Mg5Ni", "space_group": "Pmma", "property": "electric field gradients and quadrupole couplings", "method": {"name": "r²SCAN", "program": "our DFT code", "known_error": "In our tests on 74 crystals, 83 quadrupole couplings of various elements lay typically 10% from the measured ones, and within 25% four times in five, though small ones can be far off."}, "notes": ["The gradients are for atoms at rest. Vzz is the tensor's principal value of largest size. A coupling is the size of eQVzz/h, for the isotope's tabulated quadrupole moment Q (Stone, IAEA, INDC(NDS)-0833, 2021). A site's number counts its element's sites in the structure's order.", "The gradient at Ni is less sure than the known error says. In our repeats of gradients over 0.3 × 10²¹ V/m² that passed our other checks, our DFT code's and VASP's sizes differed by over a quarter at 17 of 48 sites of Ni and 12 of 44 of Ir, against 4% of all others."], "caution": "Some of these results are doubtful; see the notes after them.", "structure": {"cell": {"a": 9.335, "b": 3.275, "c": 7.79}, "sites": [["Mg", "2a", 0, 0, 0], ["Mg", "2e", 0.25, 0, 0.4313], ["Mg", "2f", 0.25, 0.5, 0.0859], ["Mg", "4j", 0.0631, 0.5, 0.6848], ["Ni", "2e", 0.25, 0, 0.8214]], "relaxed_in": "r²SCAN", "starting_structure": "a calculated one from the Alexandria database"}, "values": {"sites": {"Mg1": {"Vzz_1e21_V_per_m2": -2.15, "asymmetry": 0.03, "Vzz_axis": "towards a neighbouring Ni", "isotope": "25Mg", "quadrupole_coupling_size_MHz": 10.4, "highest_NQR_line_MHz": 3.11}, "Mg2": {"Vzz_1e21_V_per_m2": 0.56, "asymmetry": 0.85, "Vzz_axis": "along a", "isotope": "25Mg", "quadrupole_coupling_size_MHz": 2.68, "highest_NQR_line_MHz": 0.728}, "Mg3": {"Vzz_1e21_V_per_m2": 0.82, "asymmetry": 0.4, "Vzz_axis": "along a", "isotope": "25Mg", "quadrupole_coupling_size_MHz": 3.95, "highest_NQR_line_MHz": 1.15}, "Mg4": {"Vzz_1e21_V_per_m2": 0.83, "asymmetry": 0.05, "Vzz_axis": "at 86° to its shortest bond (to Ni)", "isotope": "25Mg", "quadrupole_coupling_size_MHz": 3.97, "highest_NQR_line_MHz": 1.19}, "Ni": {"Vzz_1e21_V_per_m2": 0.28, "asymmetry": 0.06, "isotope": "61Ni", "quadrupole_coupling_size_MHz": 1.08, "highest_NQR_line_MHz": 0.542}}}, "ground_state": {"method": "r²SCAN", "program": "our DFT code", "energy_above_hull_meV_per_atom": 58, "magnetic_order": "none"}, "notes_on_the_results": {"notes": ["At Ni, a coarser mesh of k-points may change the gradient by up to a quarter, or by 0.04 × 10²¹ V/m² where it is small.", "Where the asymmetry is near 1, Vzz's sign and axis say little.", "The remaining notes are on the crystal's structure and ground state.", "Another structure of this formula, one from Alexandria in space group C2/m, lies 18 meV per atom below the crystal."]}, "run_times": {"this_property": ["Our DFT code, r²SCAN single point with electric field gradients, 2 runs (12 atoms): 6 s (400 k-points) and 12 s (780 k-points) on 16 vCPUs."]}}